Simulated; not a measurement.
{"formula": "CaSn3S4", "space_group": "Cmmm", "property": "Mössbauer parameters", "of": {"nucleus": "119Sn"}, "method": {"name": "r²SCAN", "program": "dft", "known_error": "These runs use's own PAW data, which differ from the ground state's."}, "notes": ["The parameters are for atoms at rest. Velocities are for the γ ray of 23.87 keV. The splitting has the sign of eQVzz, for the excited level's tabulated quadrupole moment Q of −132 mb (Stone, IAEA, INDC(NDS)-0833, 2021). A site's number counts its element's sites in the structure's order.", "The isomer shift is against CaSnO₃ or SnO₂, from the density at the nucleus by a straight line that is fitted to the measured shifts of 27 sites. How well it ranks similar crystals hasn't been tested.", "Spin–orbit coupling is left out, which can move the gradients at and beside Sn. In our tests it moved some heavy elements' by next to nothing, and Bi's in Bi₂Se₃ by over half."], "caution": "The crystal's structure or ground state is in some doubt; see the notes after the results.", "values": {"sites": {"Sn1": {"isomer_shift_mm_per_s": 4.14, "quadrupole_splitting_mm_per_s": 0.01, "Vzz_1e21_V_per_m2": -0.101, "asymmetry": 0.58, "Vzz_axis": "along c"}, "Sn2": {"isomer_shift_mm_per_s": 3.84, "quadrupole_splitting_mm_per_s": -0.04, "Vzz_1e21_V_per_m2": 0.42, "asymmetry": 0.61, "Vzz_axis": "at 37° to its shortest bond (to S)"}}, "mean_isomer_shift_mm_per_s": 3.94}, "structure": {"cell": {"a": 8.225, "b": 11.605, "c": 4.094}, "sites": [["Ca", "2a", 0, 0, 0], ["Sn", "2b", 0.5, 0, 0], ["Sn", "4f", 0.25, 0.25, 0.5], ["S", "4h", 0.2432, 0, 0.5], ["S", "4i", 0, 0.2466, 0]], "relaxed_in": "r²SCAN", "starting_structure": "a calculated one from the Alexandria database"}, "ground_state": {"method": "r²SCAN", "program": "dft", "energy_above_hull_meV_per_atom": 95, "magnetic_order": "none"}, "notes_on_the_results": {"notes": ["By Löwdin's projections in the DFT code, Sn1's valence shell holds 1.94 s and 1.51 p electrons, of which the p orbital along the axis of Vzz holds 0.50 electrons, and the two across it 0.50 each on average; Sn2's valence shell holds 1.88 s and 1.66 p electrons, of which the p orbital along the axis of Vzz holds 0.55 electrons, and the two across it 0.55 each on average. These counts move charge from anions to cations, so they compare only between sites with like neighbours, and to about 0.03 electron. In our tests an imbalance of under 0.2 electron followed the gradient poorly. In a few test crystals an s electron was worth about +3.6 mm/s of shift, and a p electron −0.4.", "The remaining notes are on the crystal's structure and ground state.", "Another structure of this formula, one from OQMD in space group Pm, lies 37 meV per atom below the crystal.", "The ground state's bands, in r²SCAN, touch or overlap only slightly, and that functional can close a real gap."]}, "run_times": {"this_property": ["r²SCAN single point with electric field gradients (8 atoms, 2,000 k-points): 97 s on 4 vCPUs (Intel Xeon).", "r²SCAN single point with electric field gradients on a coarser k-mesh as a check (8 atoms, 960 k-points): 26 s on 4 vCPUs (Intel Xeon).", "r²SCAN single point (8 atoms, 224 k-points): 13 s on 4 vCPUs (AMD EPYC).", "Together these used 9.1 vCPU-minutes."]}}